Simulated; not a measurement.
{"formula": "Zr3NiCuAuAl3", "space_group": "P-6", "property": "plasma frequency and Fermi velocity", "method": {"name": "r²SCAN", "program": "The DFT code and BoltzTraP2 26.3.1", "known_error": "In our tests on 28 metals, its plasma frequencies missed the measured ones by 13% in the median and were mostly too high, most of all in the magnets Fe and FeSn, at 1.7 and 2.6 times the measured."}, "notes": ["BoltzTraP2 interpolated the bands from 408 irreducible k-points. The sums over the Fermi surface are at 300 K, without spin–orbit coupling. The plasma frequency is Drude's, unscreened. All electrons are taken to have one mean free path λ, which isn't calculated. Correlations that make electrons heavier are left out."], "structure": {"cell": {"a": 6.64, "c": 3.998}, "sites": [["Zr", "3j", 0.0114, 0.4104, 0], ["Ni", "1a", 0, 0, 0], ["Cu", "1d", "1/3", "2/3", 0.5], ["Au", "1f", "2/3", "1/3", 0.5], ["Al", "3k", 0.0048, 0.7628, 0.5]], "relaxed_in": "r²SCAN", "starting_structure": "a calculated one from the Open Quantum Materials Database"}, "values": {"plasma_frequency_eV": 2.34, "rms_fermi_velocity_1e5_m_per_s": 3.12, "resistivity_times_mean_free_path_1e-16_ohm_m2": 29.3, "lowest_plasma_frequency_eV": 1.61, "highest_plasma_frequency_eV": 3.34, "resistivity_times_mean_free_path_along_best_axis_1e-16_ohm_m2": 14.5, "resistivity_times_mean_free_path_along_worst_axis_1e-16_ohm_m2": 59.5}, "ground_state": {"method": "r²SCAN", "program": "dft", "energy_above_hull_meV_per_atom": 2, "magnetic_order": "none"}, "notes_on_the_results": {"notes": ["The plasma frequency is 1.61 eV in the ab plane and 3.34 along c, with a root mean square of 2.34. On their own k-mesh, these sums have 0.36 states per eV and atom at the Fermi level.", "The resistivity times λ is 59.5 × 10⁻¹⁶ Ω m² in the ab plane and 14.5 along c, with a harmonic mean of 29.3."]}, "run_times": {"this_property": ["r²SCAN single point with band energies (9 atoms, 360 k-points, bands at 63 k-points): 34 s on 4 vCPUs (AMD EPYC).", "r²SCAN single point with band energies, 4 runs (9 atoms, 360 k-points): from 15 s (bands at 162 k-points) to 20 s (bands at 408 k-points) on 16 vCPUs (AMD EPYC), summing to 73 s.", "BoltzTraP2, band interpolation and Boltzmann transport, 3 runs (9 atoms, 7 bands): from 2 s (63 irreducible k-points) to 3 s (408 irreducible k-points) on 4 vCPUs (Intel Xeon), summing to 8 s.", "Together these used 22 vCPU-minutes."]}}